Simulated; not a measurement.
{"formula": "La6MnSn2S14", "space_group": "P3", "property": "phonon spectrum", "method": {"name": "harmonic phonons by finite displacements in r²SCAN", "program": "The DFT code for the forces and phonopy 4.13 for the interpolation, with our own scripts for the force constants and sums", "known_error": "In our tests of r²SCAN on magnetic insulators, mostly with a U, the highest optical frequency at Γ, without any longitudinal shift, was typically 1% from the measured one and at worst 35% (17 crystals), and the entropy, which lacks the spins' part, up to 22% too low (4)."}, "notes": ["The force constants are from frozen waves at 4 distinct wavevectors, on a superlattice that is at least 12 Å across.", "The LO–TO splitting is from Born charges and ε∞ found by perturbation theory with PBEsol+U, on the crystal as relaxed in PBEsol+U, with a U of 3.9 eV on Mn, so the longitudinal modes and the highest frequency are less sure than the rest.", "The optical frequencies at Γ are without the shift of the longitudinal modes.", "The sums over the modes are given whether or not the crystal survives to each temperature, and leave out anharmonicity, thermal expansion and the spins' part.", "An instability between the calculated wavevectors could be missed, as could a weak one to a uniform strain.", "The Debye temperature is that of a Debye spectrum with the same mean frequency, and can lie far from the usual one, which rests on the sound waves.", "The dispersion's lines are in the reciprocal axes of the conventional cell, and run from Γ up to the wave that doubles the primitive cell. A point with * is interpolated, which is least sure for the lowest branches, and can make a real mode imaginary. At ζ = 0 the longitudinal modes have their shift for that direction.", "The values leave out spin–orbit coupling.", "The remaining notes are on the crystal's structure and ground state.", "r²SCAN can choose the wrong magnetic order, or give one to a crystal that really has none."], "caution": "The crystal's structure or ground state is in some doubt; see the notes after the results.", "values": {"has_imaginary_modes": false, "highest_frequency_cm-1": 401, "optical_frequencies_at_gamma_cm-1": [48, 68, 68, 73, 73, 76, 78, 78, 78, 89, 89, 94, 94, 94, 103, 103, 109, 109, 113, 119, 130, 130, 133, 145, 147, 147, 154, 154, 158, 169, 169, 175, 178, 178, 180, 185, 185, 187, 194, 194, 197, 197, 200, 205, 205, 217, 230, 236, 236, 238, 239, 239, 245, 264, 284, 284, 293, 293, 342, 342, 342, 344, 354, 354, 391, 394], "highest_longitudinal_frequency_at_gamma_cm-1": 401, "frequencies_at_zone_boundary_cm-1": {"M": [38, 42, 48, 49, 61, 65, 69, 71, 77, 80, 80, 81, 84, 86, 89, 94, 95, 101, 104, 109, 111, 114, 120, 124, 130, 137, 138, 140, 150, 154, 162, 164, 166, 167, 176, 178, 179, 180, 183, 184, 187, 192, 194, 197, 202, 206, 207, 212, 222, 226, 229, 237, 239, 242, 245, 263, 272, 288, 289, 292, 306, 342, 342, 344, 353, 356, 358, 391, 394], "L": [47, 50, 56, 59, 63, 64, 68, 74, 75, 80, 81, 81, 85, 88, 89, 97, 101, 108, 108, 109, 110, 118, 124, 127, 134, 140, 145, 149, 152, 155, 159, 164, 166, 171, 172, 174, 176, 178, 179, 182, 183, 192, 198, 201, 204, 206, 208, 218, 226, 230, 231, 235, 235, 243, 253, 256, 264, 287, 287, 293, 294, 344, 344, 345, 348, 349, 350, 394, 397], "A": [51, 51, 61, 61, 63, 63, 70, 70, 73, 76, 79, 84, 85, 85, 92, 93, 93, 104, 109, 109, 113, 115, 115, 125, 125, 148, 151, 151, 155, 162, 162, 166, 166, 169, 174, 174, 175, 178, 179, 179, 182, 191, 191, 206, 206, 210, 210, 211, 231, 231, 233, 241, 241, 245, 248, 253, 262, 285, 285, 292, 292, 344, 344, 344, 347, 349, 349, 394, 397]}, "dispersion_cm-1": {"(ζ, 0, 0)": {"ζ = 0": [0, 0, 0, 48, 68, 68, 73, 73, 76, 78, 78, 78, 89, 89, 94, 94, 94, 103, 103, 109, 109, 113, 119, 130, 133, 133, 145, 147, 147, 154, 156, 158, 169, 175, 177, 178, 180, 183, 185, 186, 187, 194, 196, 197, 200, 200, 205, 213, 217, 230, 236, 238, 239, 239, 245, 264, 266, 284, 284, 293, 308, 342, 342, 344, 352, 354, 356, 391, 394], "ζ = 1/4*": [24, 25, 39, 51, 64, 65, 68, 71, 74, 77, 80, 82, 86, 87, 91, 96, 97, 101, 105, 108, 109, 115, 118, 128, 130, 135, 142, 145, 149, 153, 154, 162, 168, 175, 176, 178, 179, 182, 184, 185, 186, 192, 195, 197, 201, 203, 207, 212, 219, 228, 232, 237, 239, 242, 245, 263, 269, 286, 287, 292, 308, 342, 342, 344, 353, 354, 357, 391, 394], "ζ = 1/2": [38, 42, 48, 49, 61, 65, 69, 71, 77, 80, 80, 81, 84, 86, 89, 94, 95, 101, 104, 109, 111, 114, 120, 124, 130, 137, 138, 140, 150, 154, 162, 164, 166, 167, 176, 178, 179, 180, 183, 184, 187, 192, 194, 197, 202, 206, 207, 212, 222, 226, 229, 237, 239, 242, 245, 263, 272, 288, 289, 292, 306, 342, 342, 344, 353, 356, 358, 391, 394]}, "(ζ, ζ, 0)": {"ζ = 0": [0, 0, 0, 48, 68, 68, 73, 73, 76, 78, 78, 78, 89, 89, 94, 94, 94, 103, 103, 109, 109, 113, 119, 130, 133, 133, 145, 147, 147, 154, 156, 158, 169, 175, 177, 178, 180, 183, 185, 186, 187, 194, 196, 197, 200, 200, 205, 213, 217, 230, 236, 238, 239, 239, 245, 264, 266, 284, 284, 293, 308, 342, 342, 344, 352, 354, 356, 391, 394], "ζ = 1/3*": [40, 51, 52, 53, 56, 59, 67, 72, 74, 79, 82, 82, 83, 89, 89, 92, 99, 101, 103, 108, 112, 113, 121, 122, 131, 134, 136, 139, 154, 156, 162, 163, 168, 170, 172, 178, 179, 180, 184, 185, 185, 193, 195, 196, 203, 207, 208, 208, 223, 225, 231, 238, 239, 241, 243, 262, 274, 288, 289, 299, 299, 342, 342, 344, 355, 355, 358, 391, 394], "ζ = 1/2": [38, 42, 48, 49, 61, 65, 69, 71, 77, 80, 80, 81, 84, 86, 89, 94, 95, 101, 104, 109, 111, 114, 120, 124, 130, 137, 138, 140, 150, 154, 162, 164, 166, 167, 176, 178, 179, 180, 183, 184, 187, 192, 194, 197, 202, 206, 207, 212, 222, 226, 229, 237, 239, 242, 245, 263, 272, 288, 289, 292, 306, 342, 342, 344, 353, 356, 358, 391, 394]}, "(0, 0, ζ)": {"ζ = 0": [0, 0, 0, 51, 68, 68, 73, 73, 76, 78, 78, 81, 89, 89, 94, 94, 95, 103, 103, 109, 109, 113, 130, 130, 132, 137, 147, 147, 154, 154, 158, 166, 169, 169, 175, 178, 178, 184, 185, 185, 191, 194, 194, 197, 197, 201, 205, 205, 229, 236, 236, 238, 239, 239, 243, 255, 264, 284, 284, 293, 293, 342, 342, 343, 345, 354, 354, 393, 401], "ζ = 1/4*": [37, 37, 55, 60, 61, 62, 64, 67, 75, 75, 78, 83, 87, 90, 93, 93, 93, 103, 110, 111, 112, 112, 125, 127, 130, 141, 148, 148, 154, 156, 162, 168, 168, 169, 174, 176, 177, 177, 180, 182, 187, 193, 195, 198, 201, 205, 206, 212, 232, 232, 234, 241, 241, 241, 246, 253, 263, 282, 289, 290, 292, 342, 343, 344, 346, 351, 352, 393, 399], "ζ = 1/2": [51, 51, 61, 61, 63, 63, 70, 70, 73, 76, 79, 84, 85, 85, 92, 93, 93, 104, 109, 109, 113, 115, 115, 125, 125, 148, 151, 151, 155, 162, 162, 166, 166, 169, 174, 174, 175, 178, 179, 179, 182, 191, 191, 206, 206, 210, 210, 211, 231, 231, 233, 241, 241, 245, 248, 253, 262, 285, 285, 292, 292, 344, 344, 344, 347, 349, 349, 394, 397]}}, "density_of_states": {"bin_width_cm-1": 20, "percent_of_modes": [0, 1, 5, 9, 9, 8, 6, 7, 11, 8, 6, 7, 4, 2, 5, 0, 0, 9, 0, 3]}, "mean_frequency_cm-1": 180, "mean_frequency_by_element_cm-1": {"La": 105, "Mn": 132, "Sn": 149, "S": 221}, "debye_temperature_of_the_mean_frequency_K": 346, "widest_gap_cm-1": 34, "branch_groups": [{"branches": 57, "range_cm-1": [0, 274], "kinetic_energy_percent": {"S": 55, "La": 31}}, {"branches": 4, "range_cm-1": [282, 308], "kinetic_energy_percent": {"S": 95}}, {"branches": 6, "range_cm-1": [342, 358], "kinetic_energy_percent": {"S": 86, "Sn": 13}}, {"branches": 2, "range_cm-1": [391, 401], "kinetic_energy_percent": {"S": 81, "Sn": 19}}], "zero_point_energy_meV_per_atom": 33.5, "vibrational_free_energy_meV_per_atom": {"50 K": 33, "100 K": 29, "200 K": 10, "298 K": -19, "600 K": -152, "1000 K": -386}, "vibrational_entropy_J_per_K_mol_atoms": {"50 K": 3.8, "100 K": 11.4, "200 K": 24.2, "298 K": 33.1, "600 K": 49.8, "1000 K": 62.4}, "isochoric_heat_capacity_J_per_K_mol_atoms": {"50 K": 7.2, "100 K": 15.0, "200 K": 21.3, "298 K": 23.1, "600 K": 24.5, "1000 K": 24.8}, "isochoric_specific_heat_at_298_K_J_per_g_K": 0.338, "mean_on_site_force_constant_N_per_m": {"La": 110, "Mn": 63, "Sn": 246, "S": 105}, "rms_displacement_along_one_axis_at_298_K_Å": {"La": 0.094, "Mn": 0.112, "Sn": 0.095, "S": 0.1}, "rms_displacement_along_one_axis_at_0_K_Å": {"La": 0.038, "Mn": 0.052, "Sn": 0.038, "S": 0.054}, "rms_displacement_by_axis_at_298_K_Å": {"La": {"c": 0.102, "perpendicular to c": 0.089}, "Mn": {"c": 0.133, "perpendicular to c": 0.1}, "Sn": {"c": 0.079, "perpendicular to c": 0.101}, "S": {"c": 0.103, "perpendicular to c": 0.098}}}, "structure": {"cell": {"a": 10.364, "c": 6.05}, "sites": [["La", "3d", 0.1338, 0.3559, 0], ["La", "3d", 0.3573, 0.2248, 0.4958], ["Mn", "1a", 0, 0, 0.7218], ["Sn", "1b", "1/3", "2/3", 0.578], ["Sn", "1c", "2/3", "1/3", 0.0703], ["S", "1b", "1/3", "2/3", 0.189], ["S", "1c", "2/3", "1/3", 0.6821], ["S", "3d", 0.0921, 0.2451, 0.4837], ["S", "3d", 0.092, 0.5755, 0.7423], ["S", "3d", 0.2443, 0.15, 0.9537], ["S", "3d", 0.5145, 0.0924, 0.236]], "relaxed_in": "r²SCAN", "starting_structure": "a guess, made by putting other elements into another crystal's structure, and relaxing or resizing it with learned potentials"}, "ground_state": {"method": "r²SCAN", "program": "dft", "energy_above_hull_meV_per_atom": 0, "magnetic_order": "ferromagnetic", "kind_of_order_is_decided_in_this_method": false}, "notes_on_the_results": {"notes": ["The zone's boundary is listed only where a wave doubles the cell. The softest mode there has 64% of its kinetic energy on La, 20% on S and 17% on Sn, and moves the atoms mostly perpendicular to c. La moves furthest.", "The forces are those of its calculated ferromagnetic order at 0 K.", "The remaining notes are on the crystal's structure and ground state.", "The magnetic order is undecided, since the lowest states are too close to rank with confidence.", "The gap depends on the order: in r²SCAN and on the same k-points, another state, with opposed spins and no net moment, has a gap that is 0.14 eV wider.", "Without a U, the gap in r²SCAN of a compound with moments on an open d shell can be several times too narrow."]}, "run_times": {"this_property": ["r²SCAN single point, 208 runs (spin-polarised): from 23 s (23 atoms, 48 k-points) to 2.5 min (46 atoms, 24 k-points) on 16 vCPUs, summing to 4.3 h.", "PBEsol+U single point (23 atoms, 24 k-points, spin-polarised): 19 s on 4 vCPUs (AMD EPYC).", "PBEsol+U single point (23 atoms, 112 k-points, spin-polarised): 27 s on 16 vCPUs (AMD EPYC).", "PBEsol+U relaxation (23 atoms, 24 k-points, spin-polarised, 6 steps): 19 s on 16 vCPUs (AMD EPYC).", "PBEsol+U single point with band energies, 5 runs (23 atoms, 112 k-points, spin-polarised): from 28 s (bands at 10 k-points) to 47 s (bands at 33 k-points) on 16 vCPUs (AMD EPYC), summing to 3.4 min.", "PBEsol+U DFPT permittivity and Born charges with their ground state (23 atoms, 36 k-points, further k-points of its own for the field's response, spin-polarised): 2.3 min on 16 vCPUs (AMD EPYC).", "phonopy, phonon spectrum and thermal properties from given force constants (23 atoms): 7 s on 4 vCPUs (AMD EPYC).", "phonopy, phonon density of states from given force constants (23 atoms): 3 s on 4 vCPUs (AMD EPYC).", "phonopy, phonon dispersion from given force constants (23 atoms): 2 s on 4 vCPUs (AMD EPYC).", "Together these used 71 vCPU-hours."]}}